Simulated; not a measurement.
{"formula": "GaVF4", "space_group": "C2/c", "property": "Bader charges", "method": {"name": "r²SCAN+U (U = 1 eV on V), with Bader's analysis of the density", "program": "our DFT code", "known_error": "In our tests on over 100 crystals, our DFT code's and VASP's mean charges of an element differed by 0.01 e in the median, and by about 0.3 e at most, in perchlorates, where our DFT code's match a calculation with all the electrons."}, "notes": ["A Bader charge is not an oxidation state: in a salt it's usually smaller, and in an alloy it also counts how the atoms share the space.", "Our own script averages the atoms' charges, and gives any maximum of the density on a bond between two like atoms of a non-metal or metalloid to those atoms.", "The remaining notes are on the crystal's structure and ground state.", "In our tests on five chlorides and bromides, the gap in r²SCAN with a U was up to 1.5 eV too narrow. We have tested no fluoride, whose gap may be several eV too narrow.", "r²SCAN+U can choose the wrong magnetic order, or give one to a crystal that really has none."], "caution": "The crystal's structure or ground state is in some doubt; see the notes after the results.", "values": {"mean_charges_e": {"Ga": 0.92, "V": 2.13, "F": -0.76}, "mean_basin_volumes_Å3": {"Ga": 21.3, "V": 7.8, "F": 13.4}}, "structure": {"cell": {"a": 12.701, "b": 4.925, "c": 5.533, "beta": 106.62}, "sites": [["Ga", "4e", 0, 0.2427, 0.25], ["V", "4c", 0.25, 0.25, 0], ["F", "8f", 0.1053, 0.0995, 0.938], ["F", "8f", 0.206, 0.4458, 0.6677]], "relaxed_in": "r²SCAN+U (U = 1 eV on V)", "starting_structure": "a calculated one from the Alexandria database"}, "ground_state": {"method": "r²SCAN+U", "program": "our DFT code", "energy_above_hull_meV_per_atom": 111, "magnetic_order": "ferromagnetic", "kind_of_order_is_decided_in_this_method": false}, "notes_on_the_results": {"notes": ["The remaining notes are on the crystal's structure and ground state.", "The magnetic order is undecided, since the lowest states are too close to rank with confidence.", "The gap depends on the order: in r²SCAN+U and on the same k-points, another state, with opposed spins and no net moment, has a gap that is 0.07 eV wider."]}, "run_times": {"this_property": ["Our DFT code, r²SCAN+U single point with Bader charges (12 atoms, 240 k-points, spin-polarised): 23 s on 16 vCPUs (AMD EPYC)."]}}